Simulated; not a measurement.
{"formula": "RbVSe2", "space_group": "Fddd", "property": "refractive index and optical absorption", "method": {"name": "r²SCAN+rVV10 by independent particles, moved to HSE06's gap, without excitons, local fields, phonons or spin–orbit coupling", "program": "dft", "known_error": "We have no test on magnets, and in our tests on 54 other crystals with direct gaps over 1.2 eV, it missed the refractive index measured below the gap by 3% on average."}, "notes": ["HSE06 can open a false gap in a magnetic chalcogenide, pnictide or intermetallic compound of V, Cr, Fe, Co or Ni that is really a metal, or make a real gap far too wide: in one of our tests three times the measured one.", "The onsets share the error of HSE06's gap. In our tests on 44 magnetic insulators of 3d metals, HSE06 missed the measured gap, mostly an edge of absorption, by 0.7 eV on average, and was usually too wide.", "The remaining notes are on the crystal's structure and ground state.", "Without a U, the gap in r²SCAN+rVV10 of a compound with moments on an open d shell can be several times too narrow.", "r²SCAN+rVV10 can choose the wrong magnetic order, or give one to a crystal that really has none."], "caution": "Some of these results are doubtful; see the notes after them.", "values": {"refractive_index_at_long_wavelengths": 2.36, "electronic_permittivity": 5.58, "refractive_index_at_589_nm": 2.23, "refractive_index_at_589_nm_by_polarisation": {"along a": 2.55, "along b": 2.25, "along c": 2.13}, "birefringence_at_long_wavelengths": 0.684, "birefringence_at_589_nm": 0.09, "abbe_number": null, "onset_of_direct_absorption_at_1_per_μm_eV": 1.87, "onset_above_band_gap_eV": 0.0, "onset_of_direct_absorption_at_10_per_μm_eV": 1.89, "direct_absorption_at_589_nm_per_μm": 30, "efficiency_of_an_ideal_solar_cell_0.5_μm_thick_by_direct_absorption_percent": 25.5}, "structure": {"origin_choice": 2, "cell": {"a": 5.937, "b": 13.489, "c": 24.203}, "sites": [["Rb", "16g", 0.125, 0.125, 0.3023], ["V", "8a", 0.125, 0.125, 0.125], ["V", "8b", 0.125, 0.125, 0.625], ["Se", "32h", 0.1211, 0.2756, 0.429]], "relaxed_in": "r²SCAN+rVV10", "starting_structure": "a calculated one from the Materials Project"}, "ground_state": {"method": "r²SCAN+rVV10", "program": "dft", "energy_above_hull_meV_per_atom": 64, "magnetic_order": "antiferromagnetic"}, "notes_on_the_results": {"notes": ["Every transition is moved up by 1.28 eV, which makes the least direct gap 1.87 eV, as in HSE06. That is also its band gap.", "The transition across r²SCAN+rVV10's least direct gap is weak: its Kane energy 2|p|²/m is 0.09 eV, as a mean over polarisations (0.25 along a, 0.02 along b and 0.00 along c). Several states lie at each end, and the Kane energy is summed over those at one end. The first transition at that point whose mean Kane energy is 1 eV or more lies 2.75 eV higher. But absorption is strong just above that gap, so the transition across the least direct gap doesn't describe the edge.", "Some polarisation reaches 1 per μm at 1.87 eV, and at 1.96 eV all of them do, a spread of 0.10 eV. By axis, it is first reached at 1.87 eV along a, 1.87 eV along b and 1.95 eV along c.", "Up to 9 eV, the mean ε₂, smoothed by 0.1 eV, has peaks of 5.7 at 2.0 eV, 3.7 at 2.8 eV, 5.0 at 4.3 eV and 4.9 at 5.5 eV.", "Light of 589 nm lies above the direct gap, so the index there is the real part of a complex one, which we haven't tested and which can change fast with the wavelength. The mean index doesn't rise from 656 nm to 486, where it is 3.46 and 2.41, so it has no Abbe number.", "Sunlight (AM1.5G) offers 17.8 mA/cm² above the band gap of 1.87 eV, of which a film 500 nm thick on a mirror, with no reflection at its front, absorbs 17.7. With only the radiative loss of a perfect absorber with that gap, a film's efficiency would be 25.5%. That is as uncertain as the absorption near the edge.", "The shift exceeds the gap that it corrects, so the strength of the absorption near the edge is uncertain. Where that absorption is strong, the index is uncertain too, even at long wavelengths. In a magnet one shift for all transitions is crude, and those within an ion's own shell, which colour many such crystals, are missing. Its magnetic order, with its orbitals, has less symmetry than the given structure, and so adds to any difference between polarisations. Domains, or warmth, would average that part out.", "The order of its spins splits polarisations that the given structure makes alike, so the spread of the onsets is unsure, and the birefringence may owe something to that order.", "The remaining notes are on the crystal's structure and ground state.", "In its magnetic order, a distortion strains the crystal by up to 0.3% and shifts atoms by up to 0.09 Å, which is averaged out in the structure that is given."]}, "run_times": {"this_property": ["HSE06 single point with band energies (32 atoms, 6 k-points, bands at 7 k-points, spin-polarised): 2.9 min on 32 vCPUs (AMD EPYC).", "r²SCAN+rVV10 single point with independent-particle optics, 2 runs (32 atoms, 48 k-points, spin-polarised): 4.2 min (1 k-point for the optics, 91 empty bands) and 2.6 h (209 empty bands, k·p interpolation between the k-points) on 16 vCPUs (AMD EPYC).", "Together these used 44 vCPU-hours."]}}